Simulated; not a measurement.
{"series": "Knocking Zn, kicked with any ligands of its own, off bare wurtzite ZnO(10-10), along the normal, after a modification (O replaced by 2 F)", "what_changes": "the coverage, and with it the site", "about": "These values are gathered from the members' own records, and the series may have further members that aren't given here. A pair of members is compared in the methods that have both. The methods disagree on it if two put it in opposite orders, each by more than any stated margin, and it's otherwise too close to tell if one is within that margin. Signs are counted likewise. A percentage is null where the mean size is within the margin. Agreement between methods doesn't show that they're right.", "quantities": [{"quantity": "the least kick that takes it off, in eV", "methods_and_checks": ["Molecular dynamics in r²SCAN in VASP, on few k-points, with each threshold found to within 3%. Where surfaces are compared, each has one site, chosen for its few bonds to the host, and beside a foreign atom if any is. It needn't be the easiest site. A group's atoms all get the same velocity, and the threshold for a recoil of just one of them could be quite different. A sample was searched again in other functionals. Three thresholds in r²SCAN were checked against electron-beam damage. A threshold's largest part is the energy to free an atom, which was checked by 24 elements' cohesive energies, without zero-point or spin–orbit terms. In r²SCAN those are a mean of 0.36 eV (6%) off, and the differences between elements 0.51 eV (25%), of which 94% have the right sign. The three thresholds meet the marks that were set beforehand, and those differences miss theirs, of 20%. Neither check has a surface of this sort, so it's unchecked."], "members": [{"member": "none: Zn from atom 112, with 3 bonds to O", "r²SCAN": 9.59}, {"member": "1 in the cell, or 0.7 per nm²: Zn from atom 113, with 4 bonds to F and O", "note": "ZnF leaves. Its own record lists doubts.", "r²SCAN": 8.98}]}, {"quantity": "the frozen removal energy, in eV", "methods_and_checks": ["In VASP, on few k-points. The energy to take the kicked atoms far away with every atom frozen, theirs and the slab's, as single points on the r²SCAN structure. The slab and the free atoms are each neutral, and each the lowest that a few starting spins led to. The other methods start from r²SCAN's electronic states, and only rVV10 has long-range dispersion. Nothing relaxes, so it's more than a desorption energy. It can't be measured."], "members": [{"member": "none: Zn from atom 112, with 3 bonds to O", "r²SCAN": 6.45, "r²SCAN+rVV10": 6.67, "PBEsol": 6.28, "RPBE": 4.79, "HSE06": 6.75}, {"member": "1 in the cell, or 0.7 per nm²: Zn from atom 113, with 4 bonds to F and O", "note": "Its own record lists doubts.", "r²SCAN": 7.66, "r²SCAN+rVV10": 7.87, "PBEsol": 7.13, "RPBE": 5.64, "HSE06": 8.18}], "agreement": {"margin": 0.1, "all methods": {"on_each_member's_sign": {"agree": 2, "disagree": 0}, "on_each_pair's_order": {"agree": 1, "disagree": 0}}, "r²SCAN+rVV10 against r²SCAN": {"on_each_member's_sign": {"agree": 2, "disagree": 0}, "on_each_pair's_order": {"agree": 1, "disagree": 0}, "mean_difference": 0.215, "mean_absolute_difference_as_percent_of_the_mean_size": 3.0, "mean_absolute_difference_in_changes_between_members_as_percent_of_their_mean_size": 0.8}, "PBEsol against r²SCAN": {"on_each_member's_sign": {"agree": 2, "disagree": 0}, "on_each_pair's_order": {"agree": 1, "disagree": 0}, "mean_difference": -0.35, "mean_absolute_difference_as_percent_of_the_mean_size": 5.0, "mean_absolute_difference_in_changes_between_members_as_percent_of_their_mean_size": 29.8}, "RPBE against r²SCAN": {"on_each_member's_sign": {"agree": 2, "disagree": 0}, "on_each_pair's_order": {"agree": 1, "disagree": 0}, "mean_difference": -1.84, "mean_absolute_difference_as_percent_of_the_mean_size": 26.1, "mean_absolute_difference_in_changes_between_members_as_percent_of_their_mean_size": 29.8}, "HSE06 against r²SCAN": {"on_each_member's_sign": {"agree": 2, "disagree": 0}, "on_each_pair's_order": {"agree": 1, "disagree": 0}, "mean_difference": 0.41, "mean_absolute_difference_as_percent_of_the_mean_size": 5.8, "mean_absolute_difference_in_changes_between_members_as_percent_of_their_mean_size": 18.2}}}]}